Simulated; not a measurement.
{"formula": "Al4GeS7", "space_group": "Pmn2_1", "property": "Seebeck coefficient against doping and temperature", "of": {"carriers": "electrons"}, "method": {"name": "Boltzmann equation at a constant relaxation time, on HSE06's bands with spin–orbit coupling, as our own script fitted them to its levels and r²SCAN's", "program": "The DFT code and BoltzTraP2 26.3.1", "known_error": "In our only tests with gaps over 1 eV in r²SCAN, on three oxides and TiCoSb, whose gaps reach 2.2 eV, it fell short of all 14 measured coefficients, typically by a third. Our checks add no k-points between the lines that a note describes, so a value can occasionally be off by several times what they show, above all where many bands cross near an edge, as in a supercell."}, "notes": ["Each mass is that of one parabolic band with as many electrons and the same conductivity or Seebeck coefficient.", "The values without an axis are for grains of all orientations side by side.", "While one sign of carrier conducts, the coefficient depends on how the relaxation time changes with energy, and not on its length. The second set of values has scattering in proportion to the density of states, which in doped crystals missed measurements by more, nearly always falling short, and sometimes had the wrong sign.", "The highest power factor is sought among the dopings of 10¹⁷ to 10²¹ per cm³ that give the coefficient the carriers' own sign, and leave the Fermi level within 0.5 eV of the gap.", "Doping only moves the Fermi level in the static crystal's bands, which is crude at 10²¹ per cm³. Phonon drag and polarons are left out, and whether the crystal can be so doped or so heated isn't calculated.", "The remaining notes are on the crystal's structure and ground state.", "The gap in r²SCAN is typically 20 to 30% too narrow, by our tests."], "structure": {"cell": {"a": 15.062, "b": 6.283, "c": 6.061}, "sites": [["Al", "4b", 0.1219, 0.1763, 0], ["Al", "4b", 0.2497, 0.3281, 0.4698], ["Ge", "2a", 0, 0.6766, 0.6667], ["S", "2a", 0, 0.324, 0.8476], ["S", "4b", 0.1165, 0.825, 0.9052], ["S", "4b", 0.1253, 0.1848, 0.3623], ["S", "4b", 0.2456, 0.3288, 0.8528]], "relaxed_in": "r²SCAN", "starting_structure": "a calculated one from the Alexandria database"}, "values": {"net_doping_per_cm3": [1e+18, 1e+19, 1e+20, 1e+21], "seebeck_coefficient_microvolt_per_K": {"300 K": [-553, -357, -180, -68], "600 K": [-674, -476, -283, -116], "900 K": [-731, -532, -336, -149]}, "seebeck_coefficient_with_scattering_by_density_of_states_microvolt_per_K": {"300 K": [-468, -273, -97, 25], "600 K": [-583, -385, -192, -32], "900 K": [-651, -453, -257, -79]}, "seebeck_coefficient_by_axis_microvolt_per_K": {"a": {"300 K": [-550, -354, -177, -73], "600 K": [-675, -477, -285, -121], "900 K": [-734, -536, -339, -154]}, "b": {"300 K": [-557, -361, -183, -68], "600 K": [-675, -477, -284, -114], "900 K": [-728, -530, -333, -145]}, "c": {"300 K": [-547, -351, -175, -62], "600 K": [-670, -472, -280, -116], "900 K": [-733, -534, -338, -156]}}, "conductivity_over_relaxation_time_1e18_per_ohm_m_s": {"300 K": [0.031, 0.31, 2.8, 15], "600 K": [0.018, 0.18, 1.7, 11], "900 K": [0.012, 0.12, 1.1, 8.9]}, "conductivity_over_relaxation_time_by_axis_1e18_per_ohm_m_s": {"a": {"300 K": [0.022, 0.21, 1.9, 10], "600 K": [0.012, 0.12, 1.1, 7.9], "900 K": [0.0082, 0.081, 0.79, 6.3]}, "b": {"300 K": [0.051, 0.51, 4.7, 26], "600 K": [0.03, 0.3, 2.8, 19], "900 K": [0.02, 0.2, 1.9, 15]}, "c": {"300 K": [0.02, 0.2, 1.8, 8.9], "600 K": [0.011, 0.11, 1.0, 6.8], "900 K": [0.0072, 0.071, 0.69, 5.4]}}, "fermi_level_above_the_conduction_band_bottom_eV": {"300 K": [-0.09, -0.03, 0.04, 0.14], "600 K": [-0.28, -0.16, -0.04, 0.11], "900 K": [-0.49, -0.31, -0.13, 0.07]}, "conductivity_mass_in_electron_masses": {"300 K": [0.91, 0.92, 1.0, 1.9], "600 K": [1.6, 1.6, 1.7, 2.5], "900 K": [2.4, 2.4, 2.5, 3.2]}, "seebeck_mass_in_electron_masses": {"300 K": [1.6, 1.6, 1.7, 2.3], "600 K": [2.0, 2.0, 2.1, 2.2], "900 K": [2.1, 2.1, 2.1, 2.0]}, "highest_power_factor_over_relaxation_time_1e10_W_per_m_K2_s": {"300 K": 9.6, "600 K": 18, "900 K": 21}, "doping_at_that_power_factor_per_cm3": {"300 K": 2e+20, "600 K": 4e+20, "900 K": 6e+20}, "seebeck_coefficient_at_that_power_factor_microvolt_per_K": {"300 K": -138, "600 K": -173, "900 K": -185}, "gap_of_these_bands_eV": 3.63}, "ground_state": {"method": "r²SCAN", "program": "dft", "energy_above_hull_meV_per_atom": 56, "magnetic_order": "none"}, "notes_on_the_results": {"notes": ["The bands are r²SCAN's, corrected by a fit to HSE06's own levels at 35 k-points. Near the edges the fit misses a point that is left out of it by about 5 meV, on average.", "The bands have a gap of 3.63 eV, against a gap of 3.02 eV in r²SCAN with spin–orbit coupling.", "The sums count the calculated bands' states within 1.2 eV of the band edges, with BoltzTraP2's limit on the Fermi function's argument (fd._FD_XMAX) set to 60. For the second set, our script finds the mean squared velocity at each energy in bins of 0.005 meV, on up to eight randomly shifted k-meshes.", "BoltzTraP2 interpolated the bands from 603 k-points that symmetry leaves distinct, and misses further points near the edges by about 1 meV. The crystal's lattice planes lie up to 15.1 Å apart, so each k-point near a band edge was put on a line of 16 across the zone, at right angles to those planes. As a check, the sums were repeated with lines of half as many, and with a Fourier series that is smoother from one line to the next, each time with other random shifts. That changes the given tables of Seebeck coefficients and conductivities by 3% or less, with a coefficient's size taken as at least 86 μV/K and at most 500."]}, "run_times": {"this_property": ["r²SCAN+SOC single point with band energies, 7 runs (24 atoms, 18 k-points): from 26 s (bands at 5 k-points) to 2.8 min (bands at 57 k-points) on 16 vCPUs, summing to 11 min.", "Gaussian-process model of a hybrid's correction to the bands, 3 runs: 1 to 2 s each on 4 vCPUs (AMD EPYC), summing to 4 s.", "HSE06+SOC single point with band energies, 2 runs (24 atoms, 8 k-points, light settings): 4.2 min (bands at 12 k-points) and 7.3 min (bands at 18 k-points) on 32 vCPUs (Intel Xeon).", "r²SCAN+SOC single point with band energies, 5 runs (24 atoms, 18 k-points): from 2.9 min (bands at 88 k-points) to 3.8 min (bands at 87 k-points) on 16 vCPUs (Intel Xeon), summing to 16 min.", "BoltzTraP2, band interpolation and Boltzmann transport, 3 runs (24 atoms, 36 bands): from 26 s (322 irreducible k-points) to 35 s (603 irreducible k-points) on 4 vCPUs (AMD EPYC), summing to 90 s.", "Together these used 13 vCPU-hours."]}}